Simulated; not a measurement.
{"formula": "BeF2", "space_group": "P3_121", "property": "elastic stiffness", "method": {"name": "r²SCAN, from the stresses under strains of about 1% with the atoms relaxed, at 0 K", "program": "dft", "known_error": "In our tests of r²SCAN on semiconductors and insulators without moments, the bulk modulus was typically 6% from the measured one (167 crystals), and the shear modulus 4%, mostly too high (57)."}, "notes": ["The constants are the independent ones, in Voigt's notation, with x along a and y in the plane of a and b.", "The first three moduli are a polycrystal's, as Hill's means of Reuss's and Voigt's bounds, and they give the sound speeds and the Debye temperature. The hydrostatic bulk modulus is a single crystal's, in the limit of zero pressure. The minimum conductivity is Cahill's estimate of what vibrations alone would carry in the same solid fully disordered, at high temperature, and isn't the crystal's.", "An elastically stable crystal can still have unstable vibrations.", "The remaining notes are on the crystal's structure and ground state.", "The gap of a halide in r²SCAN is typically 25 to 35% too narrow, by our tests."], "structure": {"cell": {"a": 4.68, "c": 5.139}, "sites": [["Be", "3a", 0.4631, 0, "1/3"], ["F", "6c", 0.1339, 0.7213, 0.4441]], "relaxed_in": "r²SCAN", "starting_structure": "a measured one from the Crystallography Open Database"}, "values": {"bulk_modulus_GPa": 24.1, "shear_modulus_GPa": 25.4, "young_modulus_GPa": 56.5, "poisson_ratio": 0.11, "elastically_stable": true, "elastic_constants_GPa": {"C11": 50.2, "C12": 9.7, "C13": 7.9, "C33": 67.2, "C44": 34.6, "C14": -8.6}, "density_g_per_cm3": 2.4, "hydrostatic_bulk_modulus_GPa": 24.0, "bulk_modulus_bounds_GPa": [24.0, 24.3], "shear_modulus_bounds_GPa": [23.5, 27.4], "universal_anisotropy_index": 0.83, "bulk_over_shear_modulus": 0.95, "young_moduli_along_x_y_z_GPa": [44.6, 44.6, 65.1], "linear_compressibilities_along_x_y_z_per_TPa": [15.2, 15.2, 11.3], "longitudinal_sound_speed_km_per_s": 4.92, "transverse_sound_speed_km_per_s": 3.25, "mean_sound_speed_km_per_s": 3.56, "debye_temperature_K": 479, "minimum_lattice_thermal_conductivity_W_per_m_K": 1.3}, "measured": ["Measured on BeF2 (amorphous): Debye temperature 390 K (low-temperature limit).", "Measured on BeF2 (amorphous): Poisson's ratio 0.147 (298 K).", "Measured on BeF2 (amorphous): bulk modulus 19 GPa (adiabatic).", "Measured on BeF2 (amorphous): density 1.986 g/cm³ (298 K)."], "ground_state": {"method": "r²SCAN", "program": "dft", "energy_above_hull_meV_per_atom": 0, "magnetic_order": "none"}, "run_times": {"this_property": ["r²SCAN relaxation in a fixed cell for the elastic constants, 4 runs (9 atoms, 180 k-points, 4 steps): 6 to 10 s each on 16 vCPUs (AMD EPYC), summing to 31 s.", "r²SCAN relaxation in a fixed cell for the elastic constants (9 atoms, 180 k-points, 1 step): 6 s on 4 vCPUs (AMD EPYC).", "Together these used 8.7 vCPU-minutes."]}}